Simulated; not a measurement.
{"formula": "SrPS4", "space_group": "P-1", "property": "lattice thermal conductivity", "of": {"temperature_K": 300}, "method": {"name": "the phonons' Boltzmann equation with three-phonon, four-phonon and isotope scattering, and wave-like tunnelling between branches, on forces from r²SCAN+rVV10", "program": "The DFT code, phono3py 4.13 and FourPhonon 1.3, with our own scripts for the force constants", "known_error": "In our test of r²SCAN near 300 K on 7 crystals with such strongly damped phonons, it was typically a factor of 1.4 from the measured value, and mostly too low."}, "notes": ["The crystal is taken as perfectly ordered, and any mixing of its elements on one kind of site, as in a solid solution, would usually lower the conductivity, and greatly if their masses differ widely.", "The conductivity is a mean over directions, for the perfect lattice as it is at 0 K, whether or not that survives to this temperature.", "The force constants were fitted to the forces in 142 randomly displaced supercells, with Born charges found by perturbation theory with r²SCAN.", "The strongest bonds set the cubic forces' share, which says little of a loosely held atom.", "The carriers' medians are weighted by the heat that each mode carries, and that of the free path needn't be the product of the other two. These medians follow whichever modes still carry the heat, so more scattering can raise them.", "The carriers' speed along a direction is only its part that way, and the figures that name no direction are of the mean.", "Branches are counted from the lowest at each wavevector.", "The phonons' mesh has 729 wavevectors, and a listed mode's share of the heat is that of all its equivalent wavevectors together. The modes nearest Γ also stand for the longer waves that the mesh misses, so their shares, and those of the lowest frequencies, depend on the mesh.", "Tunnelling between branches is in the conductivity, and is left out of the shares of the heat and of the medians.", "An element's sites are numbered in the order in which the structure lists them.", "Wavevectors q are in the reciprocal axes of the conventional cell.", "The remaining notes are on the crystal's structure and ground state.", "The gap in r²SCAN+rVV10 is typically 20 to 30% too narrow, by our tests."], "caution": "Some of these results are doubtful; see the notes after them.", "values": {"conductivity_W_per_m_K": 1.0, "conductivity_by_axis_W_per_m_K": {"a": 0.82, "b": 0.87, "c": 1.1}, "principal_conductivities_W_per_m_K": [0.65, 1.1, 1.4], "isotopically_pure_conductivity_W_per_m_K": 1.0, "conductivity_in_100_nm_grains_W_per_m_K": 0.86, "conductivity_by_axis_within_one_100_nm_grain_W_per_m_K": {"a": 0.69, "b": 0.71, "c": 0.97}, "frequency_below_which_heat_is_carried_in_100_nm_grains_cm-1": {"50%": 35, "90%": 147}, "percent_of_heat_by_the_lowest_three_branches_in_100_nm_grains": 66, "lattice_thermal_diffusivity_mm2_per_s": 0.71, "isochoric_heat_capacity_MJ_per_m3_K": 1.44, "heat_carriers": {"median_free_path_nm": 13, "median_speed_km_per_s": 2.5, "median_lifetime_ps": 5.3, "percent_of_heat_capacity_that_carries_half_the_heat": 0.78}, "heat_carriers_along_the_best_direction": {"median_speed_km_per_s": 2.0, "median_lifetime_ps": 3.8, "percent_of_heat_capacity_that_carries_half_the_heat": 0.64}, "heat_carriers_along_the_worst_direction": {"median_speed_km_per_s": 1.8, "median_lifetime_ps": 6.9, "percent_of_heat_capacity_that_carries_half_the_heat": 0.19}, "frequency_below_which_heat_is_carried_cm-1": {"50%": 31, "90%": 128}, "percent_of_heat_by_frequency_cm-1": {"0 to 20": 23, "20 to 40": 41, "40 to 60": 11, "60 to 80": 7, "80 to 100": 4, "100 to 120": 3, "120 to 140": 2, "140 to 160": 2, "160 to 180": 2, "over 180": 5}, "percent_of_heat_by_branch": {"1": 27, "2": 28, "3": 17, "4": 6, "5": 3, "6": 3, "7 to 36": 16}, "modes_that_carry_the_most_heat": [{"branch": 3, "at": "q = (0, 0, 1/9)", "equivalent_wavevectors": 2, "frequency_cm-1": 22, "speed_km_per_s": 4.8, "lifetime_ps": 16, "percent_of_heat": 2.5}, {"branch": 2, "at": "q = (0, 1/9, 0)", "equivalent_wavevectors": 2, "frequency_cm-1": 15, "speed_km_per_s": 2.9, "lifetime_ps": 35, "percent_of_heat": 2.5}, {"branch": 1, "at": "q = (0, 1/9, 0)", "equivalent_wavevectors": 2, "frequency_cm-1": 12, "speed_km_per_s": 3.3, "lifetime_ps": 26, "percent_of_heat": 2.3}, {"branch": 3, "at": "q = (0, 1/9, 0)", "equivalent_wavevectors": 2, "frequency_cm-1": 23, "speed_km_per_s": 4.1, "lifetime_ps": 16, "percent_of_heat": 2.2}, {"branch": 2, "at": "q = (0, 0, 1/9)", "equivalent_wavevectors": 2, "frequency_cm-1": 12, "speed_km_per_s": 2.8, "lifetime_ps": 38, "percent_of_heat": 2.1}, {"branch": 1, "at": "q = (1/9, 1/9, 1/9)", "equivalent_wavevectors": 2, "frequency_cm-1": 13, "speed_km_per_s": 3.2, "lifetime_ps": 19, "percent_of_heat": 1.6}, {"branch": 2, "at": "q = (1/9, 2/9, 0)", "equivalent_wavevectors": 2, "frequency_cm-1": 25, "speed_km_per_s": 3.5, "lifetime_ps": 18, "percent_of_heat": 1.3}, {"branch": 3, "at": "q = (1/9, 0, 0)", "equivalent_wavevectors": 2, "frequency_cm-1": 22, "speed_km_per_s": 3.8, "lifetime_ps": 9.6, "percent_of_heat": 1.2}], "heat_capacity_weighted_anharmonic_linewidth_percent_of_frequency": 4.5, "cubic_forces_at_classical_thermal_displacements_percent_of_harmonic": 17, "four_phonon_percent_of_heat_carrying_phonons_scattering": 14, "tunnelling_percent_of_conductivity": 18}, "structure": {"cell": {"a": 6.188, "b": 6.975, "c": 7.587, "alpha": 81.8, "beta": 86.6, "gamma": 66.59}, "sites": [["Sr", "2i", 0.1704, 0.236, 0.2793], ["P", "2i", 0.2091, 0.2168, 0.7544], ["S", "2i", 0.0828, 0.6813, 0.0974], ["S", "2i", 0.2561, 0.9545, 0.6453], ["S", "2i", 0.2805, 0.4379, 0.5899], ["S", "2i", 0.4898, 0.8658, 0.078]], "relaxed_in": "r²SCAN+rVV10", "starting_structure": "a calculated one from the Alexandria database"}, "ground_state": {"method": "r²SCAN+rVV10", "program": "dft", "energy_above_hull_meV_per_atom": 61, "magnetic_order": "none"}, "notes_on_the_results": {"notes": ["The direction of the lowest principal value lies 30° from a.", "The conductivity would be 15% higher without four-phonon scattering, and 1% lower in the relaxation-time approximation.", "Our own correction for the longest sound waves, which phono3py's mesh samples poorly, gives 11% of the conductivity.", "The grains' walls are taken to scatter every phonon. The conductivity in grains includes 0.19 W/(m K) of tunnelling, which was calculated again with the walls' scattering added to the modes' widths. The values by axis within one grain include tunnelling.", "Tunnelling isn't calculated again for the mean values without four-phonon scattering and with one isotope of each element, but is held at 0.19 W/(m K).", "By the fitted force constants, the lowest optical mode at Γ is 47 cm⁻¹, with 85% of its kinetic energy on Sr and 14% on S; and the lowest mode of the waves that double the cell, at q = (1/2, 1/2, 0), is 22 cm⁻¹, with 51% of its kinetic energy on S (15% on S4 and 15% on S1), 37% on Sr and 12% on P. Under 40 cm⁻¹ the fit can be off by tens of cm⁻¹, and can hide a weak instability. A mode can be low because its atoms are heavy, so these shares needn't show which atom is held most loosely.", "At 300 K its phonons are strongly damped. Heat then also shifts their frequencies, which is left out, and can change the value by a third or more.", "A separate calculation of its harmonic spectrum, by frozen waves, found no imaginary mode at its own wavevectors."]}, "run_times": {"this_property": ["Drawing of randomly displaced supercells: 2 s on 4 vCPUs (AMD EPYC).", "r²SCAN+rVV10 single point, 146 runs: from 5 s (48 atoms, 6 k-points) to 19 s (60 atoms, 12 k-points) on 16 vCPUs, summing to 23 min.", "r²SCAN DFPT permittivity and Born charges with their ground state (12 atoms, 60 k-points, further k-points of its own for the field's response): 22 s on 16 vCPUs (AMD EPYC).", "phono3py and FourPhonon, phonon Boltzmann transport with three-phonon scattering and randomly sampled four-phonon processes, after a fit of force constants to given forces (12 atoms, 729 three-phonon q-points): 7.4 min on 16 vCPUs (Intel Xeon).", "Together these used 8.3 vCPU-hours."]}}